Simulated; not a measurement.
{"material": "amorphous SiO₂/largely crystalline HfO₂ with an oxide layer of 75% Li and 25% Sr", "family": "dipole layers between amorphous silica and largely crystalline hafnia", "design": {"dopant": "Sr", "codopant": "Li", "share": 75}, "added_cations_1e14_per_cm2": {"Li": 5.44, "Sr": 1.81}, "method": "Learned potentials made this structure. NEP89 quenched the two films, and PET-MAD relaxed them, and then, with every mass set to 25 u, melted the middle of the stack at 5000 K, held it at 3200 K for 4.5 ps, cooled it to 1400 K in 9 ps and then to 100 K, and relaxed it. r²SCAN at 500 eV (PAW, Γ point, dipole correction) then relaxed it for up to 12 steps, towards 0.12 eV/Å. Atoms tagged 0 stayed where the potentials put them, and those tagged 2 moved as one body. The undoped stacks' and crystalline oxides' values were calculated beforehand in the DFT code, with the same PAW files. A threshold shift is the vacuum step of a blank, which is the same stack with a layer of HfO₂, less this stack's.", "check_against_measurements": "This method missed its check: for six elements, differences between mean shifts were 0.32 V off, where 0.25 was allowed and predicting no change gives 0.44. That supports a large change's direction, and not its size. The other quantities are unchecked. No measured shift was compared for Li. Measured with Sr alone, in other stacks: the most negative of five caps of unknown dose (Kirsch et al., Applied Physics Letters, 2008), whose shifts were 0.25 to 0.6 V in size (Sivasubramani et al., VLSI Symposium 2007).", "limits": "There is no silicon channel, gate metal or fixed charge, and the layer was put at the interface by hand. The potentials have no explicit long-range electrostatics. PET-MAD's energies favour large dipoles more than r²SCAN's do, so it probably exaggerates differences between layers. The slab's free faces can set its gap. The melt's height is fixed by an assumed volume for each oxide, which the added thickness mostly repeats.", "note": "This is one small glass. Its step scatters from glass to glass by 0.6 to 1.2 V, depending on the layer, so only the mean of many is a prediction. A state's shares are as the DFT code divides it among the atoms, and another division would give other shares.", "zero_of_the_shifts": "The blank only adds HfO₂ to HfO₂, which should shift nothing, yet its vacuum step lies 0.26 ± 0.05 V from that of the stack with no layer, for an unknown cause. So the zero of these shifts is unsure by about that much, and those from the blank were mostly more negative than the measured ones.", "threshold_shift_of_all_cells_V": {"mean": -1.035, "standard_error": 0.076, "cells": 128, "mean_from_the_stack_with_no_layer": -0.77}, "r2SCAN": {"vacuum_step_hafnia_less_silica_eV": -0.411, "slab_gap_eV": 4.266, "highest_filled_state_shares": {"O": 0.95, "Si": 0.0, "Hf": 0.05, "Li": 0.0, "Sr": 0.0}, "lowest_empty_state_shares": {"O": 0.42, "Si": 0.0, "Hf": 0.58, "Li": 0.0, "Sr": 0.0}, "threshold_shift_V": -1.249, "largest_force_left_eV_per_angstrom": 0.096, "dopants": {"Li": {"effective_coordination_number": 2.79, "oxygen_bond_angstrom": 1.94, "share_of_its_oxygens_on_Si": 0.5, "share_of_its_oxygens_on_Hf": 0.72}, "Sr": {"effective_coordination_number": 5.07, "oxygen_bond_angstrom": 2.562, "share_of_its_oxygens_on_Si": 0.45, "share_of_its_oxygens_on_Hf": 0.82}}, "Si_O_Si_bridges": 42, "oxygens_on_one_Si": 12, "O_O_bonds": 0}, "structure_from_the_learned_potentials": {"cell_angstrom": [10.5, 10.5, 28.0], "elements": "O O O O O O Si O O O O Si O Si O O O O O O Si Si O O O Si O O Si Si O O Si O O O Si Si O O O Si O Si O Si O O O O O Si Si Si O O Si Si O Si O Si O Si O O O Si O O O Si O Hf Hf O O Hf O Hf Hf O O Hf O O Hf O O O O O Hf Hf Hf O O O O O O Hf O Hf O O O Hf O Hf O Hf Hf Hf O O Hf O O O O O O Hf O O O O O O O O Hf O O O Hf Hf O O Hf Hf O O Li Sr Li Li O O Li Sr Li O Li O O", "tags": "0111001010010010101010111001010000101100101101000110011100100100110111011222112211222222211111112221222212221112211111212111122211211221212221111111111111111", "positions_angstrom": [[5.513, 0.102, 5.769], [9.719, 0.522, 9.984], [1.077, 4.756, 13.596], [9.792, 5.924, 12.31], [1.048, 9.253, 6.532], [4.401, 6.578, 8.657], [4.365, 3.614, 9.91], [0.268, 1.223, 5.727], [7.429, 2.008, 11.968], [9.171, 1.807, 7.714], [7.974, 6.078, 5.599], [4.223, 5.45, 14.425], [6.774, 4.021, 6.578], [9.333, 6.546, 8.341], [10.255, 0.683, 12.583], [2.059, 8.61, 8.846], [9.401, 8.862, 11.542], [5.366, 3.629, 8.659], [9.426, 6.639, 9.944], [2.837, 3.448, 9.219], [4.955, 7.754, 9.638], [8.251, 4.642, 6.378], [4.427, 4.944, 10.842], [6.752, 4.985, 12.237], [5.498, 4.872, 15.217], [6.03, 10.327, 8.783], [4.247, 4.987, 6.615], [6.349, 0.219, 10.297], [10.263, 1.562, 8.866], [2.148, 8.585, 10.436], [8.074, 7.434, 7.786], [4.642, 2.486, 6.36], [9.298, 1.867, 6.093], [9.106, 3.44, 5.656], [3.578, 4.195, 13.546], [2.879, 0.58, 6.268], [6.053, 1.396, 11.408], [0.151, 6.304, 10.998], [4.71, 0.629, 8.242], [7.489, 8.835, 5.672], [4.145, 1.528, 17.089], [4.408, 0.924, 6.652], [3.781, 8.471, 10.589], [2.138, 3.548, 13.296], [7.22, 0.104, 7.729], [5.48, 5.799, 11.792], [5.75, 8.758, 8.545], [9.016, 5.047, 7.767], [2.831, 7.26, 6.711], [6.239, 2.238, 14.67], [5.235, 0.702, 12.654], [1.318, 0.357, 6.648], [1.547, 7.996, 7.438], [6.042, 0.714, 14.106], [4.672, 6.394, 13.102], [1.01, 5.098, 10.381], [7.268, 7.373, 6.353], [4.265, 6.544, 7.035], [9.427, 5.788, 14.913], [5.257, 3.793, 7.046], [1.049, 0.831, 8.185], [9.948, 4.956, 13.655], [5.643, 7.14, 6.392], [7.098, 10.354, 6.117], [4.908, 2.385, 10.809], [5.947, 7.097, 10.776], [0.276, 7.023, 7.721], [10.228, 10.173, 11.289], [5.148, 10.297, 15.036], [0.251, 2.877, 9.632], [8.124, 0.929, 5.455], [1.552, 3.598, 10.238], [2.298, 4.26, 18.925], [0.442, 2.009, 22.114], [0.443, 7.264, 22.112], [5.695, 3.162, 22.536], [9.114, 1.544, 18.516], [7.367, 8.038, 18.407], [9.196, 8.413, 22.537], [9.194, 9.848, 21.008], [2.053, 5.074, 17.19], [0.428, 8.815, 16.773], [2.188, 8.411, 22.538], [7.442, 7.265, 22.117], [7.442, 0.759, 20.528], [3.942, 0.759, 20.525], [2.193, 4.598, 21.015], [5.693, 8.413, 22.545], [9.193, 5.971, 22.486], [5.653, 3.647, 18.606], [9.065, 4.286, 18.893], [1.935, 8.447, 14.05], [2.296, 1.914, 16.272], [9.963, 0.26, 17.358], [7.606, 2.835, 18.592], [7.508, 0.026, 13.868], [7.446, 3.486, 20.721], [3.943, 6.01, 20.53], [0.446, 6.002, 20.533], [3.41, 3.724, 16.416], [0.444, 3.476, 20.723], [3.942, 7.261, 22.117], [5.69, 0.721, 22.482], [2.192, 9.846, 21.007], [5.723, 6.942, 18.471], [0.443, 8.726, 20.714], [2.196, 5.969, 22.487], [5.694, 4.602, 21.011], [4.123, 8.849, 16.91], [5.487, 3.218, 16.556], [9.554, 0.784, 15.48], [5.692, 9.85, 21.013], [9.196, 4.6, 21.014], [5.514, 10.409, 17.039], [6.636, 1.542, 17.326], [0.295, 6.141, 17.745], [2.334, 8.578, 15.928], [7.622, 3.823, 16.767], [2.191, 3.158, 22.543], [9.353, 9.138, 18.827], [3.943, 3.484, 20.726], [3.071, 6.244, 15.257], [2.356, 0.04, 15.614], [4.064, 7.942, 18.698], [2.505, 7.052, 17.723], [9.192, 0.719, 22.481], [3.944, 8.733, 20.728], [0.442, 0.752, 20.529], [9.161, 3.545, 13.457], [5.617, 9.516, 18.926], [7.442, 6.012, 20.533], [1.969, 3.061, 11.724], [8.887, 1.476, 13.735], [9.193, 3.161, 22.54], [5.691, 5.971, 22.485], [7.294, 9.296, 16.859], [7.443, 2.015, 22.11], [0.604, 7.904, 18.636], [7.442, 8.733, 20.726], [2.191, 0.716, 22.479], [3.942, 2.011, 22.111], [9.29, 5.022, 16.958], [2.178, 9.125, 19.012], [8.348, 6.83, 17.218], [3.869, 2.859, 18.949], [8.798, 8.296, 15.178], [8.051, 7.781, 10.996], [6.716, 4.064, 13.965], [1.36, 7.371, 11.181], [0.567, 3.896, 16.496], [2.119, 6.746, 13.553], [2.662, 0.095, 13.234], [0.326, 2.451, 19.034], [1.429, 9.906, 11.068], [7.997, 3.767, 11.779], [1.943, 2.261, 14.223], [1.095, 1.28, 17.693]]}, "structure_after_r2SCAN": {"cell_angstrom": [10.5, 10.5, 28.0], "elements": "O O O O O O Si O O O O Si O Si O O O O O O Si Si O O O Si O O Si Si O O Si O O O Si Si O O O Si O Si O Si O O O O O Si Si Si O O Si Si O Si O Si O Si O O O Si O O O Si O Hf Hf O O Hf O Hf Hf O O Hf O O Hf O O O O O Hf Hf Hf O O O O O O Hf O Hf O O O Hf O Hf O Hf Hf Hf O O Hf O O O O O O Hf O O O O O O O O Hf O O O Hf Hf O O Hf Hf O O Li Sr Li Li O O Li Sr Li O Li O O", "tags": "0111001010010010101010111001010000101100101101000110011100100100110111011222112211222222211111112221222212221112211111212111122211211221212221111111111111111", "positions_angstrom": [[5.513, 0.102, 5.769], [9.747, 0.509, 9.976], [1.174, 4.84, 13.528], [9.835, 5.967, 12.267], [1.048, 9.253, 6.532], [4.401, 6.578, 8.657], [4.359, 3.603, 9.905], [0.268, 1.223, 5.727], [7.503, 2.103, 11.768], [9.171, 1.807, 7.714], [7.974, 6.078, 5.599], [4.356, 5.388, 14.362], [6.774, 4.021, 6.578], [9.333, 6.546, 8.341], [10.307, 0.774, 12.559], [2.059, 8.61, 8.846], [9.53, 8.871, 11.575], [5.366, 3.629, 8.659], [9.451, 6.692, 9.932], [2.837, 3.448, 9.219], [4.969, 7.757, 9.629], [8.251, 4.642, 6.378], [4.469, 4.937, 10.82], [6.853, 5.016, 12.158], [5.68, 4.799, 15.062], [6.03, 10.327, 8.783], [4.247, 4.987, 6.615], [6.37, 0.218, 10.279], [10.263, 1.562, 8.866], [2.184, 8.625, 10.434], [8.074, 7.434, 7.786], [4.642, 2.486, 6.36], [9.298, 1.867, 6.093], [9.106, 3.44, 5.656], [3.674, 4.153, 13.49], [2.879, 0.58, 6.268], [6.119, 1.455, 11.335], [0.196, 6.357, 10.968], [4.71, 0.629, 8.242], [7.489, 8.835, 5.672], [4.376, 1.624, 16.916], [4.408, 0.924, 6.652], [3.816, 8.5, 10.573], [2.191, 3.601, 13.246], [7.22, 0.104, 7.729], [5.551, 5.788, 11.736], [5.75, 8.758, 8.545], [9.016, 5.047, 7.767], [2.831, 7.26, 6.711], [6.846, 2.126, 14.49], [5.388, 0.748, 12.625], [1.318, 0.357, 6.648], [1.547, 7.996, 7.438], [6.329, 0.645, 13.977], [4.74, 6.375, 13.048], [1.02, 5.141, 10.308], [7.268, 7.373, 6.353], [4.265, 6.544, 7.035], [9.552, 5.888, 14.861], [5.257, 3.793, 7.046], [1.049, 0.831, 8.185], [10.045, 5.029, 13.61], [5.643, 7.14, 6.392], [7.098, 10.354, 6.117], [4.869, 2.347, 10.778], [5.978, 7.097, 10.738], [0.276, 7.023, 7.721], [10.287, 10.226, 11.317], [5.405, 10.35, 14.971], [0.246, 2.892, 9.612], [8.124, 0.929, 5.455], [1.543, 3.628, 10.209], [2.49, 4.474, 18.842], [0.643, 2.212, 22.029], [0.644, 7.467, 22.027], [5.896, 3.365, 22.45], [9.324, 1.679, 18.461], [7.558, 8.174, 18.358], [9.398, 8.616, 22.452], [9.395, 10.052, 20.923], [2.233, 5.239, 17.073], [0.625, 8.964, 16.71], [2.389, 8.614, 22.453], [7.643, 7.468, 22.032], [7.643, 0.963, 20.442], [4.143, 0.962, 20.44], [2.394, 4.801, 20.93], [5.894, 8.616, 22.46], [9.394, 6.174, 22.401], [5.834, 3.802, 18.523], [9.289, 4.411, 18.822], [2.258, 8.541, 13.991], [2.478, 2.049, 16.201], [10.153, 0.368, 17.317], [7.829, 2.953, 18.559], [7.742, -0.107, 13.647], [7.647, 3.689, 20.636], [4.144, 6.214, 20.445], [0.647, 6.205, 20.448], [3.603, 3.824, 16.416], [0.645, 3.68, 20.638], [4.143, 7.465, 22.032], [5.891, 0.925, 22.397], [2.393, 10.05, 20.922], [5.914, 7.084, 18.407], [0.644, 8.929, 20.629], [2.396, 6.172, 22.402], [5.895, 4.805, 20.926], [4.334, 8.965, 16.842], [5.693, 3.31, 16.57], [9.661, 0.847, 15.457], [5.893, 10.053, 20.928], [9.398, 4.803, 20.929], [5.728, 10.518, 16.967], [6.832, 1.667, 17.31], [0.484, 6.303, 17.624], [2.54, 8.747, 15.88], [7.82, 3.927, 16.721], [2.392, 3.362, 22.458], [9.55, 9.287, 18.761], [4.144, 3.688, 20.641], [3.242, 6.202, 15.212], [2.573, 0.174, 15.531], [4.257, 8.081, 18.645], [2.692, 7.208, 17.652], [9.393, 0.922, 22.396], [4.145, 8.936, 20.643], [0.643, 0.956, 20.444], [9.237, 3.632, 13.428], [5.813, 9.657, 18.852], [7.643, 6.215, 20.448], [1.985, 3.105, 11.688], [8.931, 1.562, 13.773], [9.394, 3.364, 22.455], [5.892, 6.174, 22.4], [7.496, 9.41, 16.795], [7.644, 2.219, 22.025], [0.814, 8.038, 18.574], [7.643, 8.936, 20.641], [2.392, 0.92, 22.394], [4.143, 2.215, 22.026], [9.474, 5.155, 16.9], [2.379, 9.28, 18.927], [8.522, 6.947, 17.19], [3.99, 3.163, 18.858], [8.922, 8.414, 15.071], [8.12, 7.861, 11.057], [6.989, 4.075, 13.865], [1.43, 7.39, 11.175], [0.75, 4.02, 16.436], [2.481, 6.87, 13.426], [2.822, 0.209, 13.148], [0.507, 2.724, 18.872], [1.49, 9.954, 11.061], [8.123, 3.819, 11.659], [1.976, 2.333, 14.188], [1.286, 1.414, 17.607]]}, "run_times": ["melt and quench of 2 cells with the learned potential PET-MAD, 64 runs (157 atoms): 3,216 to 5,076 s each on 4 vCPUs (AMD EPYC).", "r²SCAN relaxation, 128 runs (157 atoms): 80 to 782 s each on 16 vCPUs (AMD EPYC, Intel Xeon).", "HSE06 single point, 4 runs (157 atoms): 375 to 654 s each on 16 vCPUs (AMD EPYC)."]}